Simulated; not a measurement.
{"formula": "V2O3", "space_group": "Iba2", "property": "electric field gradients and quadrupole couplings", "method": {"name": "r²SCAN+U (U = 1 eV on V)", "program": "dft", "known_error": "In our tests on 74 crystals, none a known magnet or with a U, 83 quadrupole couplings lay typically 10% from the measured ones, but small ones can be far off, and in four salts with nearly degenerate d orbitals Fe's Mössbauer splittings were mostly 1.6 to 3 times too large."}, "notes": ["The gradients are for atoms at rest. Vzz is the tensor's principal value of largest size. A coupling is the size of eQVzz/h, for the isotope's tabulated quadrupole moment Q (Stone, IAEA, INDC(NDS)-0833, 2021). A site's number counts its element's sites in the structure's order.", "The gradients are those of the magnetic state, whose order, uneven filling of the orbitals or slight distortion can give a site a gradient or an asymmetry that the structure's symmetry forbids. Where it makes a site's atoms differ, the largest is given. An NQR line leaves out the hyperfine field of that order, which would split it.", "The remaining notes are on the crystal's structure and ground state.", "The crystal's structure is within 0.1 Å of space group Ibca.", "In our tests on oxides, the gap in r²SCAN with a U missed measured ones by 0.5 eV on average, and was about as often too wide as too narrow.", "r²SCAN+U can choose the wrong magnetic order, or give one to a crystal that really has none.", "With a U, an order of the d orbitals can distort a crystal far more than it really does."], "caution": "Some of these results are doubtful; see the notes after them.", "structure": {"cell": {"a": 9.404, "b": 9.488, "c": 9.328}, "sites": [["V", "4a", 0, 0, 0], ["V", "4b", 0, 0.5, 0.0611], ["V", "8c", 0.0017, 0.2492, 0.2802], ["V", "8c", 0.2168, 0.2499, 0.0297], ["V", "8c", 0.2489, 0.4688, 0.7807], ["O", "8c", 0.0931, 0.3915, 0.9057], ["O", "8c", 0.0944, 0.1076, 0.154], ["O", "8c", 0.1318, 0.3501, 0.6345], ["O", "8c", 0.1328, 0.1482, 0.4271], ["O", "8c", 0.1401, 0.1211, 0.8761], ["O", "8c", 0.1408, 0.3791, 0.1835]], "relaxed_in": "r²SCAN+U (U = 1 eV on V)", "starting_structure": "a calculated one from the Materials Project"}, "values": {"sites": {"V1": {"Vzz_1e21_V_per_m2": -6.99, "asymmetry": 0.43, "Vzz_axis": "at 47° to its shortest bond (to O)", "isotope": "51V", "quadrupole_coupling_size_MHz": 8.79, "highest_NQR_line_MHz": 1.85}, "V2": {"Vzz_1e21_V_per_m2": -6.78, "asymmetry": 0.46, "Vzz_axis": "at 47° to its shortest bond (to O)", "isotope": "51V", "quadrupole_coupling_size_MHz": 8.53, "highest_NQR_line_MHz": 1.79}, "V3": {"Vzz_1e21_V_per_m2": -7.15, "asymmetry": 0.81, "Vzz_axis": "at 86° to its shortest bond (to O)", "isotope": "51V", "quadrupole_coupling_size_MHz": 8.98, "highest_NQR_line_MHz": 1.79}, "V4": {"Vzz_1e21_V_per_m2": -6.28, "asymmetry": 0.63, "Vzz_axis": "at 45° to its shortest bond (to O)", "isotope": "51V", "quadrupole_coupling_size_MHz": 7.89, "highest_NQR_line_MHz": 1.62}, "V5": {"Vzz_1e21_V_per_m2": -6.82, "asymmetry": 0.71, "Vzz_axis": "at 48° to its shortest bond (to O)", "isotope": "51V", "quadrupole_coupling_size_MHz": 8.58, "highest_NQR_line_MHz": 1.74}, "O1": {"Vzz_1e21_V_per_m2": -1.84, "asymmetry": 0.37, "isotope": "17O", "quadrupole_coupling_size_MHz": 1.14, "highest_NQR_line_MHz": 0.334}, "O2": {"Vzz_1e21_V_per_m2": -1.66, "asymmetry": 0.49, "isotope": "17O", "quadrupole_coupling_size_MHz": 1.02, "highest_NQR_line_MHz": 0.295}, "O3": {"Vzz_1e21_V_per_m2": -2.66, "asymmetry": 0.41, "isotope": "17O", "quadrupole_coupling_size_MHz": 1.64, "highest_NQR_line_MHz": 0.478}, "O4": {"Vzz_1e21_V_per_m2": -2.53, "asymmetry": 0.46, "isotope": "17O", "quadrupole_coupling_size_MHz": 1.56, "highest_NQR_line_MHz": 0.452}, "O5": {"Vzz_1e21_V_per_m2": -2.92, "asymmetry": 0.6, "isotope": "17O", "quadrupole_coupling_size_MHz": 1.81, "highest_NQR_line_MHz": 0.512}, "O6": {"Vzz_1e21_V_per_m2": -3.01, "asymmetry": 0.62, "isotope": "17O", "quadrupole_coupling_size_MHz": 1.87, "highest_NQR_line_MHz": 0.526}}}, "ground_state": {"method": "r²SCAN+U", "program": "dft", "energy_above_hull_meV_per_atom": 0, "magnetic_order": "antiferromagnetic", "kind_of_order_is_decided_in_this_method": false}, "notes_on_the_results": {"notes": ["By Löwdin's projections, V1's d orbitals hold 3.26 electrons, and dxy + dx²−y² − (dxz + dyz)/2 − dz² is −0.36, with z along the axis of Vzz; V3's d orbitals hold 3.28 electrons, and dxy + dx²−y² − (dxz + dyz)/2 − dz² is −0.67, with z along the axis of Vzz; V5's d orbitals hold 3.26 electrons, and dxy + dx²−y² − (dxz + dyz)/2 − dz² is −0.31, with z along the axis of Vzz. These counts move charge from anions to cations, so they compare only between sites with like neighbours, and to about 0.03 electron. A positive imbalance makes Vzz more positive, but uneven p orbitals, which aren't counted, often outweigh it.", "Where the asymmetry is near 1, Vzz's sign and axis say little.", "The remaining notes are on the crystal's structure and ground state.", "The crystal's relaxation began in space group Ia-3 with 40 atoms in the primitive cell, and didn't keep that symmetry.", "The magnetic order is undecided, since the lowest states are too close to rank with confidence.", "The electrons with a U may settle in several states, and this is the lowest that a search found in this cell."]}, "run_times": {"this_property": ["r²SCAN+U single point with electric field gradients (40 atoms, 96 k-points, spin-polarised): 2.6 min on 16 vCPUs (AMD EPYC).", "r²SCAN+U single point (40 atoms, 96 k-points, spin-polarised): 2.6 min on 16 vCPUs (AMD EPYC).", "Together these used 83 vCPU-minutes."]}}